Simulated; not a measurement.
{"formula": "Sr2Zn6Sn3", "space_group": "P-62m", "property": "relaxed structure and formation energy", "method": {"name": "r²SCAN", "program": "dft", "known_error": "On alloys and other crystals with few anions or none in our tests, it missed measured formation enthalpies by 0.05 eV per atom and volumes by 1.5% on average. Its competing phases and elements may have used any of our builds. Put on one zero, their energies agreed within 0.13 meV per atom in nine of ten, but about one magnetic run in fifty ended in another state."}, "notes": ["A learned potential took the relaxation's first steps, and DFT finished it. No distortion of lower symmetry was looked for, except any that an order of spins or orbitals brings, so the crystal may be unstable against one.", "The values with spin–orbit coupling rest on a further run, with no atom moved. All the others leave it out.", "The hull is built from a list of measured and predicted phases of these elements, in the same method. Most of those were relaxed by a learned potential and then loosely by DFT, which in a few left the potential's cell as it was.", "The states at the Fermi level are averaged over about 0.1 eV.", "A label such as Zn1 counts that element's sites, in the structure's order.", "The formation energy is relative to fcc Sr (ferromagnetic in r²SCAN, unlike the real metal; the moments lower that metal by about 8 meV per Sr atom), hcp Zn and grey Sn.", "Our list of phases has no other structure of this formula, so none was compared.", "r²SCAN puts grey tin, the reference for Sn, about 0.1 eV per atom too far below white tin, the metal (against the real difference in Mehl et al., arXiv:2010.07168). So a metal's formation energy can be about 0.1 eV too high for each Sn atom, as our fit to measured intermetallics also finds, with a wide scatter. That changes its energy above the hull only where elemental Sn is a competing phase."], "structure": {"cell": {"a": 8.069, "c": 4.485}, "sites": [["Sr", "2c", "1/3", "2/3", 0], ["Zn", "3f", 0.1779, 0, 0], ["Zn", "3g", 0.7016, 0, 0.5], ["Sn", "3g", 0.3614, 0, 0.5]], "relaxed_in": "r²SCAN", "before_relaxation": {"source": "a calculated one from the Alexandria database", "space_group": "P-62m", "cell": {"a": 8.146, "c": 4.528}, "sites": [["Sr", "2c", "1/3", "2/3", 0], ["Zn", "3f", 0.179, 0, 0], ["Zn", "3g", 0.7044, 0, 0.5], ["Sn", "3g", 0.3644, 0, 0.5]]}}, "values": {"formation_energy_eV_per_atom": -0.321, "energy_above_hull_meV_per_atom": 59, "cohesive_energy_eV_per_atom": 2.34, "band_gap_eV": 0.0, "states_at_fermi_level_per_eV_per_atom": 0.2, "unenhanced_sommerfeld_coefficient_mJ_per_K2_per_mol_of_atoms": 0.46, "density_g_per_cm3": 6.07, "volume_Å3_per_atom": 22.99, "magnetic_order": "none", "formation_energy_with_spin_orbit_eV_per_atom": -0.322, "band_gap_with_spin_orbit_eV": 0.0, "states_at_fermi_level_with_spin_orbit_per_eV_per_atom": 0.2, "dimensions_of_bonding": 3, "is_polar": false, "nearest_neighbours_Å": {"Zn–Zn": 2.49, "Zn–Sn": 2.69, "Sr–Sn": 3.42}, "neighbours": {"Sr": "6 Sn at 3.42 Å and 9 Zn (3 at 3.49 and 6 at 3.62 Å)", "Zn1": "6 Zn (2 at 2.49 and 4 at 3.07 Å), 2 Sn at 2.69 Å and 2 Sr at 3.49 Å", "Zn2": "3 Sn (2 at 2.70 and 1 at 2.75 Å), 4 Zn at 3.07 Å and 4 Sr at 3.62 Å", "Sn": "5 Zn (2 at 2.69, 2 at 2.70 and 1 at 2.75 Å) and 4 Sr at 3.42 Å"}, "lowest_mixture_of_other_formulas": [{"formula": "Sr4Zn51", "space_group": "R-3", "share_of_atoms": 0.581, "formation_energy_eV_per_atom": -0.219, "structure_is_from": "the Materials Project"}, {"formula": "SrSn2", "space_group": "P6_3mc", "share_of_atoms": 0.4, "formation_energy_eV_per_atom": -0.604, "structure_is_by_analogy": true}, {"formula": "SrZnSn", "space_group": "P6_3/mmc", "share_of_atoms": 0.019, "formation_energy_eV_per_atom": -0.62, "structure_is_from": "the Materials Project"}], "energy_above_that_mixture_meV_per_atom": 59}, "notes_on_the_results": {"notes": ["No lower state came from starting with parallel spins.", "Its electrons could fill whole bands, but these overlap the next by at least 1.86 eV."]}, "run_times": {"relaxation_and_ground_state": ["The learned potential PET-MAD, first guess at the structure, which DFT may not use (11 atoms): 9 s on 4 vCPUs (AMD EPYC).", "r²SCAN single point, 5 runs (11 atoms): from 9 s (45 k-points, spin-polarised) to 35 s (396 k-points) on 4 vCPUs, summing to 2.0 min.", "r²SCAN relaxation (11 atoms, 200 k-points, 5 steps): 12 s on 16 vCPUs (Intel Xeon).", "r²SCAN single point with band energies (11 atoms, 225 k-points, bands at 98 k-points): 9 s on 16 vCPUs (AMD EPYC).", "r²SCAN single point with density of states (11 atoms, 112 k-points, 896-point k-mesh for the density of states): 37 s on 4 vCPUs (Intel Xeon).", "r²SCAN+SOC single point with density of states (11 atoms, 112 k-points, 896-point k-mesh for the density of states): 20 s on 16 vCPUs (AMD EPYC).", "Together these used 22 vCPU-minutes."]}}